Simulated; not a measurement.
{"formula": "K3MoO(SH)S3", "space_group": "Pmn2_1", "property": "electronic permittivity and Born charges", "method": {"name": "HSE06 perturbation theory, with the ions held, on the structure from r²SCAN+rVV10", "program": "dft", "known_error": "In our tests of HSE06 on 19 crystals without moments, the electronic permittivity was typically 2% from the measured one, and at worst 35% too low, but no tested crystal was molecular or hydrogen-bonded."}, "notes": ["The indices and the reflectance, at normal incidence, hold well below the gap and above the vibrations, and the polarisability is by Clausius and Mossotti's relation. A single permittivity is a mean over directions, and the single index and the reflectance follow from the mean electronic permittivity. The principal indices are listed lowest first, and the birefringence is their spread.", "Tensors have x along a and y in the plane of a and b, and a Born tensor is that of the atom at its site's listed position, with a row for each direction of the field. An element's sites are numbered in the structure's order.", "The structure's stability wasn't tested in HSE06.", "The remaining notes are on the crystal's structure and ground state.", "The gap in r²SCAN+rVV10 is typically 20 to 30% too narrow, by our tests."], "values": {"electronic_permittivity": 3.42, "refractive_index": 1.85, "principal_refractive_indices": [1.77, 1.888, 1.891], "birefringence": 0.12, "reflectance_below_the_gap": 0.089, "electronic_polarisability_Å3_per_formula_unit": 25.7, "electronic_permittivity_tensor": [[3.57, 0, 0], [0, 3.57, 0], [0, 0, 3.13]], "born_charges_e": [{"site": "K1", "mean": 1.23, "tensor": [[1.22, 0, 0], [0, 1.06, -0.04], [0, -0.05, 1.41]]}, {"site": "K2", "mean": 1.23, "tensor": [[1.26, -0.06, -0.17], [0.18, 1.29, -0.13], [-0.16, 0.05, 1.14]]}, {"site": "Mo", "mean": 2.95, "tensor": [[3.03, 0, 0], [0, 3.13, 0.05], [0, -0.16, 2.7]]}, {"site": "O", "mean": -1.56, "tensor": [[-0.79, 0, 0], [0, -1.22, -1.15], [0, -0.99, -2.67]]}, {"site": "H", "mean": 0.05, "tensor": [[-0.06, 0, 0], [0, 0.21, 0.04], [0, -0.07, 0]]}, {"site": "S1", "mean": -1.35, "tensor": [[-0.61, 0, 0], [0, -2.75, 0.3], [0, 0.59, -0.69]]}, {"site": "S2", "mean": -1.18, "tensor": [[-1.17, 0, 0], [0, -1.32, -0.04], [0, -0.07, -1.05]]}, {"site": "S3", "mean": -1.3, "tensor": [[-2.07, 0.49, -0.8], [0.61, -0.84, 0.28], [-0.64, 0.22, -0.99]]}]}, "structure": {"cell": {"a": 9.506, "b": 6.329, "c": 8.021}, "sites": [["K", "2a", 0, 0.0014, 0], ["K", "4b", 0.229, 0.6087, 0.2578], ["Mo", "2a", 0, 0.9964, 0.5101], ["O", "2a", 0, 0.8694, 0.3184], ["H", "2a", 0, 0.593, 0.8258], ["S", "2a", 0, 0.3423, 0.4796], ["S", "2a", 0, 0.4985, 0.9764], ["S", "4b", 0.1883, 0.8993, 0.6515]], "relaxed_in": "r²SCAN+rVV10", "starting_structure": "a calculated one from the Materials Project"}, "ground_state": {"method": "r²SCAN+rVV10", "program": "dft", "energy_above_hull_meV_per_atom": 0, "magnetic_order": "none"}, "run_times": {"this_property": ["HSE06 single point (20 atoms, 12 k-points): 38 s on 16 vCPUs (Intel Xeon).", "HSE06 DFPT permittivity and Born charges with their ground state (20 atoms, 12 k-points, further k-points of its own for the field's response): 88 s on 32 vCPUs (Intel Xeon).", "Together these used 57 vCPU-minutes."]}}